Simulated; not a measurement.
{"subject": "Diffusion of one W adatom on Rh(111) under 3% of biaxial tension", "series": ["Adatoms on Rh(111) under 3% of biaxial tension, in which the adatom changes", "W adatoms on Rh(111), under strain, in which the biaxial strain changes"], "substrate": "The cell has Rh₆₄ and one adatom, in 11.01 × 11.01 Å at 60°, and is 22.1 Å high. It was cut from the fcc crystal (a = 3.780 Å in PBEsol), with close-packed rows along x, and its lowest 32 atoms are held. The clean slab was relaxed in each semilocal method, also from one random shake, which found nothing lower by over 0.02 eV. No other reconstruction was tried, whatever the real face does.", "method": {"PBEsol": "Plane-wave PAW in the DFT code, with a cutoff of 420 eV (the middle of a smooth one), 3 × 3 k-points centred on Γ, Gaussian smearing of 0.15 eV extrapolated to zero, and a dipole correction. Sites and saddles were run without spin, unless a test of each found a lower magnetic state. Each site and saddle is converged to 0.03 eV/Å on DFT's own forces, and each saddle's DFT curvature along its path is negative or nearly zero, unless a doubt says otherwise. Forces had an SCF tolerance of 1e-6 eV an atom, which is looser than the default. Each energy had the default, and the program's search for lower electronic states. In a magnetic slab that search keeps the order of the slab's moments.", "r²SCAN+rVV10": "Converged in the same way at its own lattice constant (+0.2%), with a cutoff of 450 eV. Its points began at PBEsol's, and it had no search of its own for other sites or paths.", "RPBE": "Converged in the same way at its own lattice constant (+1.9%), with a cutoff of 420 eV. Its points began at PBEsol's, and it had no search of its own for other sites or paths.", "search": "The learned potential PET-MAD-S v1.6.0, corrected to this case's 12 PBEsol points, proposed the structures. From 6 unlike places it found 2 sites and traced 2 paths between sites, and 4 exchanges with one surface atom, of which DFT followed the lowest if it came within about 0.6 eV of the hops. Every energy here is DFT's, but which sites a saddle joins, and the stability of each point in other directions, rest on that corrected potential. An exchange that DFT didn't follow can still end far below the adatom's lowest site.", "left_out": "The energies have no zero-point or thermal part, and no spin–orbit coupling. The cell is neutral, and the surface has no defects but those named."}, "known_errors": ["No measurement on a strained, capped, alloyed or partly covered metal was compared. Against 87 measured barriers on flat faces, mostly of metals, r²SCAN+rVV10's median error is 26% (0.08 eV), more often too high than too low, which misses our mark of 20%. Between cases that share an adatom or a substrate and differ by over 0.1 eV, it has the right order in 169 of 186 pairs, with a mean error of 47% of the mean difference. The measurements have errors too, and those of different laboratories sometimes differ severalfold. On the 67 that all three have, the median errors are 25% in r²SCAN+rVV10, 26% in PBEsol and 19% in RPBE.", "Against 26 measured adsorption energies of metal atoms, nearly all on metals, r²SCAN+rVV10's median error is 26% (0.53 eV; always guessing the measured median gives 15%), and it binds too strongly in 21. That misses our mark of 10%.", "A harder search from other starts, begun on another potential, was made for 24 random cases of this sort. It changed none of 31 barriers by over 0.03 eV, and 2 more had a value in only one of the searches. Rearranged structures are only met by chance, and it met one over 0.1 eV below the usual search's lowest in 1 of those cases. In one its lowest site was 1.6 eV (20%) higher.", "In 15 random cases on flat metals, two more layers with a finer k-mesh and more vacuum changed barriers by a mean of 0.01 eV (2% of their mean size) and at most 0.03 eV, and adsorption energies by a mean of 0.04 eV (1% or less of their mean size) and at most 0.14 eV. In 1 case the larger cell gave no barrier. In one more the two cells' lowest sites were unlike structures, 2.8 eV apart.", "In 11 random cases on flat metals, a wider cell changed barriers by a mean of 0.01 eV (3% of their mean size) and at most 0.07 eV, and adsorption energies by a mean of 0.04 eV (1% of their mean size) and at most 0.11 eV. In one more the two cells' lowest sites were unlike structures, 1.1 eV apart."], "meanings": "An adsorption energy is from the clean slab and the free atom, and is negative where the atom binds. A barrier for hopping is the highest saddle on the lowest route that was found from the adatom's lowest site to a copy of it, less that site's energy. A structure counts as rearranged, and not as a site, if an atom of the slab has left its place, or if the adatom lies over 2 Å below where it would touch the slab from above (by covalent radii).", "doubts": ["Some of these results are doubtful; see the notes after them."], "energies_eV": {"barrier for hopping, in the easiest direction": {"PBEsol": 0.474, "r²SCAN+rVV10": 0.478, "RPBE": 0.433}, "adsorption energy": {"PBEsol": -7.664, "r²SCAN+rVV10": -6.712, "RPBE": -6.241}}, "agreement_between_methods": ["The barrier for hopping spans 0.045 eV among these 3 methods, or 10% of their mean size.", "The adsorption energy spans 1.423 eV among these 3 methods, or 21% of their mean size.", "They agree on the sign of each energy that more than one of them gives."], "rates_per_second": {"about": "At 25, 100, 250 and 400 °C, for crossing one copy of that saddle from the site that its barrier counts from, by transition-state theory with no tunnelling or recrossing. Every method takes PBEsol's prefactors, which treat the adatom alone, on a held slab, as a quantum harmonic oscillator. The prefactors haven't been checked against measurements, and an error of 0.1 eV in a barrier changes a rate 49-fold at 25 °C and 5.6-fold at 400 °C.", "hopping, in the easiest direction": {"prefactor": "2.9e12, 2.8e12, 2.8e12, 2.8e12 (from vibrations of 3.6, 3.6 and 5.4 THz at the site, and 4.6 and 5.4 THz across the saddle)", "PBEsol": "2.8e4, 1.1e6, 7.7e7, 8.0e8", "r²SCAN+rVV10": "2.4e4, 1.0e6, 7.1e7, 7.5e8", "RPBE": "1.4e5, 4.0e6, 1.9e8, 1.6e9", "fastest_over_slowest": "5.8, 4.1, 2.7, 2.2"}}, "routes_in_PBEsol": {"barrier for hopping, in the easiest direction": "Routes of this height span the whole plane. On the corrected potential one of them has 2 moves, of 1.6 and 1.6 Å, and advances by (-1.4, 2.4) Å."}, "sites_and_saddles_in_PBEsol": {"lowest site": {"place": "an hcp hollow (above an atom of the second layer)", "nearest_neighbours_A": "3 Rh at 2.28", "height_over_the_clean_slab's_outermost_atom_A": 1.49, "most_displaced_atom_of_the_slab": "Rh, by 0.21 Å", "adatom's_Bader_charge_e": 0.76, "adatom's_Hirshfeld_moment_muB": 0.0, "change_in_the_work_function_eV": -0.58, "atoms_around_the_adatom_A": "W 0.00 0.00 0.00; Rh 0.00 -1.79 -1.42; Rh -1.55 0.89 -1.42; Rh 1.55 0.89 -1.42; Rh 0.00 3.21 -1.47; Rh -2.78 -1.61 -1.47; Rh 2.78 -1.61 -1.47; Rh 0.00 0.00 -3.56"}, "saddle of the hop": {"energy_over_the_lowest_site_eV": 0.474, "place": "a bridge", "nearest_neighbours_A": "2 Rh at 2.23, 1 Rh at 2.58", "height_over_the_clean_slab's_outermost_atom_A": 1.48, "most_displaced_atom_of_the_slab": "Rh, by 0.30 Å", "adatom's_Bader_charge_e": 0.73, "adatom's_Hirshfeld_moment_muB": 0.0, "change_in_the_work_function_eV": -0.53, "adatom's_rough_share_of_the_motion_along_the_path": 0.8, "atoms_around_the_adatom_A": "W 0.00 0.00 0.00; Rh 0.78 1.48 -1.47; Rh -0.89 -1.41 -1.47; Rh 1.93 -1.11 -1.30; Rh -2.07 1.19 -1.36; Rh -0.75 0.43 -3.55; Rh 3.44 1.28 -1.47; Rh 0.61 -3.61 -1.47; Rh -0.77 3.68 -1.47; Rh -3.57 -1.18 -1.47; Rh 1.99 0.43 -3.60; Rh 0.62 -1.94 -3.60"}, "other site 1": {"energy_over_the_lowest_site_eV": 0.154, "place": "an fcc hollow (above no atom of the second layer)", "nearest_neighbours_A": "3 Rh at 2.27", "height_over_the_clean_slab's_outermost_atom_A": 1.46, "most_displaced_atom_of_the_slab": "Rh, by 0.24 Å", "adatom's_Bader_charge_e": 0.78, "adatom's_Hirshfeld_moment_muB": 0.0, "change_in_the_work_function_eV": -0.5, "atoms_around_the_adatom_A": "W 0.00 0.00 0.00; Rh 0.00 1.81 -1.36; Rh 1.57 -0.91 -1.36; Rh -1.57 -0.91 -1.36; Rh 2.80 1.62 -1.43; Rh 0.00 -3.23 -1.43; Rh -2.80 1.62 -1.43; Rh 1.36 0.78 -3.53; Rh 0.00 -1.57 -3.53; Rh -1.36 0.78 -3.53"}}, "clean_surface": {"work_function_eV": {"PBEsol": 5.21, "r²SCAN+rVV10": 5.06, "RPBE": 4.87}, "top_layer's_d_band_centre_from_the_Fermi_level_eV": {"PBEsol": {"Rh": -1.69}}, "largest_Hirshfeld_moment_of_an_atom_muB": {"PBEsol": 0.0, "r²SCAN+rVV10": 0.75, "RPBE": 0.0}}, "free_atom": {"moment_muB": {"PBEsol": 6.0, "r²SCAN+rVV10": 6.0, "RPBE": 6.0}, "note": "Each is that method's lowest state, while the real atom has 4 unpaired electrons (by ASE's table)."}, "notes_on_the_results": {"doubts": ["The clean slab is magnetic in r²SCAN+rVV10 (up to 0.75 μB on an atom), but not in PBEsol and RPBE. That magnetism may be an error of the functional, which its values then carry."]}, "run_times": ["r²SCAN+rVV10 relaxation of a bulk metal in the DFT code (1 atoms): 9 s on 8 vCPUs (AMD EPYC).", "r²SCAN+rVV10 relaxation of a clean slab (64 atoms): 1,009 s on 16 vCPUs (AMD EPYC).", "PBEsol relaxation of a bulk metal in the DFT code (1 atoms): 8 s on 8 vCPUs (AMD EPYC).", "PBEsol relaxation of a clean slab, 2 runs (64 atoms): 43 to 320 s each on 16 vCPUs (AMD EPYC).", "search for sites and paths on the learned potential PET-MAD-S v1.6.0 (65 atoms): 194 s on 8 vCPUs (AMD EPYC).", "PBEsol single points that steer the search in the DFT code, 2 runs (65 atoms): 119 to 151 s each on 16 vCPUs (AMD EPYC, Intel Xeon).", "search for sites and paths on the learned potential PET-MAD-S v1.6.0, corrected to the DFT points so far, 2 runs (65 atoms): 141 to 210 s each on 8 vCPUs (AMD EPYC).", "PBEsol points that settle a minimum, and its search for lower states, in the DFT code, 2 runs (65 atoms): 375 to 387 s each on 16 vCPUs (AMD EPYC, Intel Xeon).", "PBEsol points that settle a saddle, and its search for lower states, in the DFT code (65 atoms): 274 s on 16 vCPUs (AMD EPYC).", "PBEsol single point of a clean slab, with the search for lower states, in the DFT code (64 atoms): 459 s on 16 vCPUs (Intel Xeon).", "PBEsol states of a free atom in the DFT code (1 atoms): 13 s on 8 vCPUs (AMD EPYC).", "PBEsol single points for the adatom's vibrations in the DFT code, 2 runs (65 atoms): 135 to 231 s each on 16 vCPUs (AMD EPYC, AMD EPYC 9755).", "r²SCAN+rVV10 single point of a clean slab, with the search for lower states, in the DFT code (64 atoms): 420 s on 16 vCPUs (Intel Xeon).", "r²SCAN+rVV10 states of a free atom in the DFT code (1 atoms): 31 s on 8 vCPUs (AMD EPYC).", "r²SCAN+rVV10 points that settle a minimum, and its search for lower states, in the DFT code, 2 runs (65 atoms): 460 to 561 s each on 16 vCPUs (AMD EPYC).", "r²SCAN+rVV10 points that settle a saddle, and its search for lower states, in the DFT code (65 atoms): 1,785 s on 16 vCPUs (Intel Xeon).", "RPBE relaxation of a bulk metal in the DFT code (1 atoms): 8 s on 8 vCPUs (AMD EPYC).", "RPBE relaxation of a clean slab, 2 runs (64 atoms): 197 to 664 s each on 16 vCPUs (AMD EPYC, Intel Xeon).", "RPBE single point of a clean slab, with the search for lower states, in the DFT code (64 atoms): 1,403 s on 16 vCPUs (Intel Xeon).", "RPBE states of a free atom in the DFT code (1 atoms): 13 s on 8 vCPUs (AMD EPYC).", "RPBE points that settle a minimum, and its search for lower states, in the DFT code, 2 runs (65 atoms): 436 to 852 s each on 16 vCPUs (AMD EPYC, Intel Xeon).", "RPBE points that settle a saddle, and its search for lower states, in the DFT code (65 atoms): 732 s on 16 vCPUs (Intel Xeon)."]}